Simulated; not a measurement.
{"material": "amorphous C₉₅H₅ at 3.186 g/cm³", "family": "covalent amorphous films", "design": {"base": "C", "second": "H", "second_percent": 5, "third": null, "third_percent": 0, "fourth": null, "fourth_percent": 0, "packing": 94}, "nominal_atomic_percent": {"C": 95.0, "H": 5.0}, "method": "Learned potentials (NEPs) cooled 6 melts of about 104 atoms (starting temperature 4000 K) at 35 to 560 K/ps, at the design's density. Of several coolings of each, the amorphous one of lowest energy was annealed by the learned potential PET-MAD. The amorphous ones were 6 from NEP89. r²SCAN+rVV10 then relaxed each glass's atoms at 0 K. Springs hindered gas molecules from forming while it was hot, and where there is Si they also hinder any O from bonding to C or H. The density is an input. So fast a quench leaves far more dangling bonds than a real film has, and the composition may really crystallise or unmix. VASP then calculated the cells in r²SCAN+rVV10 at one k-point, without spin. A cell counts as relaxed if no force is over 0.15 eV/Å. A learned potential proposes how the ions follow a strain or a field, and directions in which it slides are pinned. That can leave one cell's modulus a fifth too high. The moduli are Voigt's averages, an upper bound. Neighbours are counted within 0.4 Å of the sum of their covalent radii but not across four-membered rings, and their means are over the atoms other than hydrogen. The mean bond length averages each kind of bond's median, and leaves out bonds to hydrogen. The formation energy is from the elements' crystals and molecules, whose runs had their own cutoff and k-meshes, with no correction. The electrons' responses are plain r²SCAN's. The spectrum is of independent electrons on a finer mesh, with the empty bands raised by HSE06's shift. The index is at 633 nm, from ε∞ in a finite field, with that spectrum's dispersion. A defect's absorption can pull a cell's index below √ε∞.", "check_against_measurements": {"summary": "Against measurements on deposited films, at their measured densities, this method's mean error, and its root-mean-square error in a change, were: Young's modulus 15% high and 31% (9 cases, and 4 with no value); index 31% high and 76% (10 cases, and 7 with no value); dielectric constant κ 4% low and 23% (13 cases, and 1 with no value). Over amorphous materials of all sorts, they were 1% high and 2% for 50 bond lengths, and 1% high and 13% for 53 coordination numbers. The index did no better than predicting no change. No formation energy or thermal conductivity was compared.", "properties": {"Young's modulus": {"bar": "missed, with an error in a change of 31%, against a bar of 22% and 143% for predicting no change", "least_change_taken_as_resolved": "37%"}, "dielectric constant κ": {"bar": "missed, with an error in a change of 23%, against a bar of 15% and 40% for predicting no change", "least_change_taken_as_resolved": "27%"}, "mean bond length": {"bar": "missed, with an error in a change of 2.7% among films, against a bar of 2% and 22% for predicting no change", "least_change_taken_as_resolved": "4%"}, "mean coordination number": {"bar": "missed, with an error in a change of 13% (15% among films), against a bar of 10% and 69% for predicting no change", "least_change_taken_as_resolved": "17%"}}, "failed": {"refractive index": "an error in a change of 76%, against a bar of 3.5% and 18% for predicting no change"}}, "density_g_per_cm3": {"mean": 3.186, "standard_error": 0.0, "cells": 6}, "youngs_modulus_gpa": {"mean": 782.107, "standard_error": 13.845, "cells": 6}, "mean_coordination": {"mean": 3.791, "standard_error": 0.021, "cells": 6}, "mean_bond_length_angstrom": {"mean": 1.525, "standard_error": 0.002, "cells": 6}, "formation_energy_ev_per_atom": {"mean": 0.549, "standard_error": 0.017, "cells": 6}, "pressure_gpa": {"mean": 11.832, "standard_error": 1.142, "cells": 6}, "reuss_lower_bound_on_youngs_modulus_gpa": 770.722, "neighbours": {"C": {"C": {"number": 3.737, "median_distance_angstrom": 1.525}, "H": {"number": 0.054, "median_distance_angstrom": 1.082}}, "H": {"C": {"number": 1.0, "median_distance_angstrom": 1.082}}}, "notes_on_the_results": {"remarks": ["Cell 1 gave no response to a field. The electrons didn't reach self-consistency.", "Cell 2 gave no response to a field. The electrons didn't reach self-consistency.", "Cell 3 gave no response to a field. Its gap in r²SCAN is under 0.25 eV, which is too narrow for a finite field.", "Cell 4 gave no response to a field. Its gap in r²SCAN is under 0.25 eV, which is too narrow for a finite field.", "HSE06's highest filled and lowest empty levels at Γ, which may be a defect's, lie 0.41, 0.48, 0.45, 0.37 eV apart in the cells. It puts the six levels on each side of the gap 0.71 eV further apart, on average, than r²SCAN does."]}, "run_times": ["melt and quenches on learned NEPs in LAMMPS, and an anneal on PET-MAD-S 1.6, 6 runs (101 to 106 atoms): 3,753 to 7,842 s each on 4 vCPUs (AMD EPYC, Intel Xeon).", "r²SCAN+rVV10 relaxation in VASP, 6 runs (101 to 106 atoms): 206 to 753 s each on 16 vCPUs (AMD EPYC, Intel Xeon).", "a step, with no result, 4 runs: 42 to 2,665 s each on 16 vCPUs (AMD EPYC, Intel Xeon).", "r²SCAN+rVV10 elastic constants in VASP, 6 runs (101 to 106 atoms): 373 to 940 s each on 16 vCPUs (AMD EPYC, Intel Xeon).", "HSE06 levels in VASP, 4 runs (101 to 106 atoms): 57 to 653 s each on 16 vCPUs (AMD EPYC).", "r²SCAN optical spectrum in VASP, 4 runs (101 to 106 atoms): 250 to 441 s each on 16 vCPUs (AMD EPYC)."]}